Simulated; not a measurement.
{"formula": "TlCuSe2", "space_group": "I-42d", "property": "the band gap in LAK, TASK, mTASK or HLE17, semilocal stand-ins for a hybrid", "method": {"name": "a meta-GGA made for gaps, starting from the crystal as relaxed in r²SCAN", "program": "VASP 6.6.1", "settings": {"functional": "TASK"}, "run_in": "TASK", "in_general": "Each meta-GGA is self-consistent on the ground state's structure and magnetic order, without spin–orbit coupling. In our tests against measured gaps, mean errors for s–p semiconductors and wide-gap insulators were: TASK +0.1 and −0.5 eV, mTASK +0.4 and +0.5, LAK −0.2 and −2.4, HLE17 −0.3 and −1.7, and r²SCAN −0.6 and −2.5. All were low for oxides with empty d shells, and TASK averaged −0.7 in oxides and fluorides. VASP gives the levels, and our own scripts find the band edges. Any check in GPAW calls Libxc through a wrapper of our own for LAK and HLE17, and makes some of its PAW files afresh."}, "values": {"band_gap_in_TASK_in_eV": 0, "excess_of_the_least_direct_gap_over_the_band_gap_in_TASK_in_eV": null}, "structure": {"cell": {"a": 5.891, "c": 11.845}, "sites": [["Tl", "4a", 0, 0, 0], ["Cu", "4b", 0, 0, 0.5], ["Se", "8d", 0.2961, 0.25, 0.125]], "relaxed_in": "r²SCAN", "starting_structure": "a measured one from the Crystallography Open Database"}, "notes_on_the_results": {"notes": ["Band gap in TASK, by VASP, on the structure that r²SCAN gave: none, or under 0.05 eV, as the valence and conduction bands touch or nearly do. The valence bands' top is at Γ, and the conduction bands' bottom at a point near k = (0, 0, 0.06). The bands cross or nearly do, for instance at Γ. It was run without spin, as the ground state has no moments, so a gap that needs moments, as a Mott insulator's does, would be missed. Here k is in the reciprocal axes of the conventional cell.", "Band gap in r²SCAN itself, by our DFT code in the ground state: none, or under 0.05 eV, as the valence and conduction bands touch or nearly do. The valence bands' top is at Γ, and the conduction bands' bottom at a point near k = (0, 0, 0.06). The bands cross or nearly do, for instance at Γ."]}, "run_times": {"this_calculation": ["VASP, TASK ground state and band-edge search (8 atoms, 147 k-points): 6.9 min on 16 vCPUs (AMD EPYC)."]}}